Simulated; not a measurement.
{"material": "amorphous B₄₈N₃₉C₁₃ at 3.109 g/cm³", "nominal_atomic_percent": {"B": 48.0, "C": 13.0, "N": 39.0}, "how_its_cells_were_made": "Learned potentials (NEPs) cooled 6 melts of about 100 atoms (starting temperature 4700 to 5800 K) at 10 to 50 K/ps, at the stated density. Of several coolings of each, the amorphous one of lowest energy was annealed by the learned potential PET-MAD. The amorphous ones were 4 from NEP89. VASP, in r²SCAN+rVV10 without spin, then relaxed each glass's atoms at 0 K. Springs hindered gas molecules from forming while it was hot. The density is an input. So fast a quench leaves far more dangling bonds than a real film has, and the composition may really crystallise or unmix.", "cell": "Number 4 of 4. One cell's values scatter about the glass's.", "atoms_in_the_cell": {"B": 49, "C": 13, "N": 39}, "structure": {"method": "A learned potential's quench, last relaxed in r²SCAN+rVV10 by our DFT code.", "cubic_cell_side_angstrom": 8.698, "positions_angstrom": {"B": [[2.76, 2.42, 6.18], [2.84, 2.88, 8.63], [2.58, 4.4, 4.41], [2.34, 6.87, 8.55], [6.58, 6.04, 2.39], [0.65, 5.35, 8.51], [8.4, 7.41, 0.43], [1.06, 2.03, 1.46], [6.73, 6.38, 5.68], [0.6, 0.04, 3.14], [1.71, 2.1, 4.09], [4.72, 7.72, 3.0], [6.37, 5.68, 0.54], [4.5, 3.83, 5.52], [6.17, 8.5, 6.67], [8.51, 7.89, 6.36], [6.24, 8.28, 1.28], [6.64, 2.0, 8.62], [0.66, 5.39, 2.26], [8.17, 1.45, 4.96], [5.19, 1.3, 2.61], [4.09, 8.04, 5.7], [2.08, 6.07, 2.44], [2.9, 0.61, 2.63], [0.16, 6.58, 4.28], [2.13, 0.71, 8.18], [6.02, 2.84, 4.15], [2.63, 4.66, 7.17], [0.43, 3.49, 3.39], [3.13, 3.02, 2.31], [4.54, 1.33, 8.06], [4.68, 6.29, 6.99], [8.66, 3.63, 5.93], [4.29, 6.83, 1.37], [6.09, 2.21, 6.45], [0.18, 5.42, 6.51], [3.5, 4.8, 0.98], [4.96, 3.82, 8.09], [6.84, 8.38, 3.89], [3.95, 1.53, 4.74], [0.38, 1.52, 7.33], [7.51, 1.7, 2.4], [7.94, 3.81, 1.05], [7.32, 5.19, 3.81], [5.55, 3.48, 1.72], [2.54, 7.26, 3.89], [2.16, 6.81, 6.16], [4.31, 5.24, 3.33], [6.69, 4.33, 7.3]], "C": [[1.05, 7.33, 3.32], [7.59, 3.25, 8.25], [4.24, 8.48, 8.29], [3.03, 1.84, 7.58], [6.11, 0.37, 5.15], [0.1, 3.06, 7.33], [2.93, 6.17, 1.11], [1.02, 4.36, 7.3], [8.38, 0.23, 0.47], [5.09, 4.98, 4.71], [0.75, 1.06, 0.17], [5.1, 6.33, 2.61], [7.31, 6.79, 4.17]], "N": [[6.69, 1.81, 5.19], [4.92, 7.88, 0.65], [5.79, 8.65, 2.74], [0.25, 2.74, 4.72], [4.71, 0.38, 4.97], [2.19, 2.89, 1.15], [7.22, 7.46, 6.69], [5.47, 3.49, 6.71], [6.62, 4.6, 1.52], [7.2, 0.83, 0.98], [5.63, 5.35, 8.06], [6.16, 2.36, 2.69], [5.36, 2.71, 0.38], [0.02, 4.91, 3.51], [0.69, 6.64, 5.87], [5.27, 6.13, 5.6], [2.53, 1.54, 5.1], [0.24, 4.87, 1.02], [8.53, 2.76, 2.1], [0.08, 0.65, 6.24], [2.97, 3.93, 5.85], [5.99, 1.18, 7.44], [3.53, 4.12, 8.35], [2.96, 6.11, 7.18], [4.19, 4.11, 2.14], [3.37, 8.08, 3.03], [2.84, 8.25, 8.42], [4.78, 7.82, 7.04], [2.85, 5.66, 3.71], [3.84, 1.62, 2.41], [0.8, 6.78, 8.49], [7.1, 6.93, 1.12], [1.52, 1.11, 2.78], [2.81, 7.64, 5.31], [8.0, 0.66, 3.55], [2.09, 3.38, 3.47], [4.62, 2.74, 4.56], [7.55, 5.02, 6.28], [6.34, 4.31, 4.27]]}}, "density": {"method": "It's an input.", "g_per_cm3": 3.11}, "pressure": {"method": "The static pressure at that density, in r²SCAN+rVV10 by our DFT code.", "known_error": "It was within 1.5 GPa of VASP's in 19 films. It depends on the quench, and isn't a prediction of a deposited film's stress.", "caution": "Some of these results are doubtful; see the notes after them.", "gpa": 17.3, "notes_on_the_results": {"caution": ["At this density the quenched network is strongly compressed, so the values below aren't those of a film that is free of stress."]}}, "thermal_conductivity": {"method": "Calculated by the harmonic theory of Allen and Feldman, in r²SCAN+rVV10 without spin, by our plane-wave PAW DFT code. That relaxed the cell's atoms again at its volume, to 0.003 eV/Å, and found its force constants by perturbation theory, at 500 eV and the k-point (¼, ¼, ¼). They were interpolated to 4×4×4 wavevectors. The long-ranged forces of the Born charges are left out in this cell, where the filled and empty levels at that k-point, which may be a defect's, lie within 0.5 eV, and the levels there are smeared by 0.05 eV. A mode's diffusivity sums its couplings to the others by the heat flux, and we gave that sum's delta function a Gaussian's standard deviation of 2.6 meV, which is four spacings of the lower half of the modes. The modes have Bose–Einstein statistics, and the structure is frozen at every temperature. Anharmonicity, the long free paths of sound waves, any electrons' heat and a film's interfaces are left out.", "known_error": "It failed its check, and can read far too low. For 17 films of silicon nitride, silicon and carbon at room temperature, it gave a median 0.7 of the measured value, and 0.4 to 1.0 for eight in ten. It told them apart no better than one constant does. Hydrogenated silicon came out at a third of the measured value, and a bulk diamond-like carbon at under a tenth. Three carbon films read 0.8 to 1.5 at room temperature, and 0.4 to 0.9 at 100 K.", "cautions": ["Some of these results are doubtful; see the notes after them."], "at_300_k_w_per_m_k": 2.13, "along_x_y_and_z_at_300_k_w_per_m_k": [2.28, 2.28, 1.82], "by_temperature_w_per_m_k": {"100 K": 0.468, "150 K": 0.911, "200 K": 1.37, "250 K": 1.78, "300 K": 2.13, "400 K": 2.64, "500 K": 2.97, "600 K": 3.18}, "notes_on_the_results": {"cautions": ["In this cell, halving or doubling the Gaussian changes the value at 100 K by 29%."]}}, "notes_on_the_results": {"remarks": ["2 of the 6 melts ended with crystallites or stacked layers, and are left out."]}, "run_times": ["r²SCAN+rVV10 relaxation, perturbation theory and Allen–Feldman sums in our DFT code (101 atoms): 267 s on 16 vCPUs (AMD EPYC)."]}